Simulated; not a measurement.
{"formula": "CuAl2Cr3Se8", "space_group": "R3m", "property": "infrared spectrum", "method": {"name": "r²SCAN, from the harmonic vibrations at Γ and the Born charges, with those charges from Berry phases, and with the electronic permittivity in PBEsol+U (U = 2.8 eV on Cr)", "program": "dft", "known_error": "In our tests of r²SCAN on 200 measured infrared and Raman lines of 41 crystals, half of the frequencies were within 1.6% and nine in ten within 7%, soft ones worst, but no intensity was compared with a measurement; none of those tests was on a magnet."}, "notes": ["By symmetry, the optical modes are 10A1 + 13E, seen in both Raman and infrared spectra; and 3A2, seen in neither.", "Only a few kinds of bond are examined in naming a mode's motion, so it may also stretch others.", "The lines are at their harmonic, transverse frequencies. Stability away from Γ wasn't calculated. Intensities are areas, averaged over directions and for a mole of the formula as it's written. A relative one has the largest as 100, and is null where symmetry forbids the line. Brackets give the direction of the field that is absorbed. Only the main shares of the kinetic energy are given.", "The remaining notes are on the crystal's structure and ground state.", "r²SCAN can choose the wrong magnetic order, or give one to a crystal that really has none."], "caution": "Some of these results are doubtful; see the notes after them.", "values": {"infrared_active_lines": 23, "strongest_line_cm-1": 308, "its_intensity_km_per_mol": 1057, "total_intensity_km_per_mol": 3627, "highest_polar_longitudinal_frequency_cm-1": 371, "lines": [{"frequency_cm-1": 93, "symmetry": "E (⊥ c)", "relative_intensity": 3, "raman_active": true, "kinetic_energy": "Se 60%, Cu 19%"}, {"frequency_cm-1": 97, "symmetry": "A1 (∥ c)", "relative_intensity": 0, "raman_active": true, "kinetic_energy": "Cu 52%, Se 39%"}, {"frequency_cm-1": 99, "symmetry": "A2", "relative_intensity": null, "raman_active": false, "kinetic_energy": "Se 71%, Cr 29%"}, {"frequency_cm-1": 99, "symmetry": "E (⊥ c)", "relative_intensity": 0, "raman_active": true, "kinetic_energy": "Se 53%, Cu 30%, Cr 15%"}, {"frequency_cm-1": 118, "symmetry": "E (⊥ c)", "relative_intensity": 0, "raman_active": true, "kinetic_energy": "Se 79%"}, {"frequency_cm-1": 123, "symmetry": "A1 (∥ c)", "relative_intensity": 0, "raman_active": true, "kinetic_energy": "Se 72%, Al 18%"}, {"frequency_cm-1": 134, "symmetry": "E (⊥ c)", "relative_intensity": 0, "raman_active": true, "kinetic_energy": "Se 90%"}, {"frequency_cm-1": 142, "symmetry": "A2", "relative_intensity": null, "raman_active": false, "kinetic_energy": "Se 99%"}, {"frequency_cm-1": 145, "symmetry": "E (⊥ c)", "relative_intensity": 0, "raman_active": true, "kinetic_energy": "Se 95%"}, {"frequency_cm-1": 149, "symmetry": "E (⊥ c)", "relative_intensity": 0, "raman_active": true, "kinetic_energy": "Se 79%, Cr 17%"}, {"frequency_cm-1": 172, "symmetry": "E (⊥ c)", "relative_intensity": 2, "raman_active": true, "kinetic_energy": "Se 75%, Cu 20%"}, {"frequency_cm-1": 173, "symmetry": "A1 (∥ c)", "relative_intensity": 0, "raman_active": true, "kinetic_energy": "Se 77%, Cu 17%"}, {"frequency_cm-1": 198, "symmetry": "E (⊥ c)", "relative_intensity": 0, "raman_active": true, "kinetic_energy": "Se 79%, Cu 16%", "motion": "stretches Cu–Se"}, {"frequency_cm-1": 198, "symmetry": "A1 (∥ c)", "relative_intensity": 0, "raman_active": true, "kinetic_energy": "Se 80%", "motion": "stretches Cu–Se"}, {"frequency_cm-1": 213, "symmetry": "A1 (∥ c)", "relative_intensity": 3, "raman_active": true, "kinetic_energy": "Se 91%"}, {"frequency_cm-1": 231, "symmetry": "A1 (∥ c)", "relative_intensity": 1, "raman_active": true, "kinetic_energy": "Se 99%"}, {"frequency_cm-1": 239, "symmetry": "E (⊥ c)", "relative_intensity": 1, "raman_active": true, "kinetic_energy": "Cr 71%, Se 28%"}, {"frequency_cm-1": 243, "symmetry": "A2", "relative_intensity": null, "raman_active": false, "kinetic_energy": "Cr 71%, Se 29%"}, {"frequency_cm-1": 247, "symmetry": "E (⊥ c)", "relative_intensity": 0, "raman_active": true, "kinetic_energy": "Cr 42%, Se 30%, Al 28%", "motion": "stretches Al–Se"}, {"frequency_cm-1": 263, "symmetry": "E (⊥ c)", "relative_intensity": 60, "raman_active": true, "kinetic_energy": "Cr 71%, Se 24%"}, {"frequency_cm-1": 272, "symmetry": "A1 (∥ c)", "relative_intensity": 45, "raman_active": true, "kinetic_energy": "Cr 58%, Se 22%, Al 19%"}, {"frequency_cm-1": 289, "symmetry": "A1 (∥ c)", "relative_intensity": 5, "raman_active": true, "kinetic_energy": "Cr 74%, Se 23%"}, {"frequency_cm-1": 308, "symmetry": "E (⊥ c)", "relative_intensity": 100, "raman_active": true, "kinetic_energy": "Al 49%, Se 27%, Cr 24%", "motion": "stretches Al–Se"}, {"frequency_cm-1": 318, "symmetry": "A1 (∥ c)", "relative_intensity": 0, "raman_active": true, "kinetic_energy": "Al 58%, Cr 25%, Se 17%", "motion": "stretches Al–Se"}, {"frequency_cm-1": 340, "symmetry": "E (⊥ c)", "relative_intensity": 28, "raman_active": true, "kinetic_energy": "Al 77%", "motion": "stretches Al–Se"}, {"frequency_cm-1": 349, "symmetry": "A1 (∥ c)", "relative_intensity": 91, "raman_active": true, "kinetic_energy": "Al 84%", "motion": "stretches Al–Se"}]}, "structure": {"cell": {"a": 7.423, "c": 18.18}, "sites": [["Cu", "3a", 0, 0, 0], ["Al", "3a", 0, 0, 0.2502], ["Al", "3a", 0, 0, 0.6331], ["Cr", "9b", 0.1715, 0.8285, 0.4578], ["Se", "3a", 0, 0, 0.383], ["Se", "3a", 0, 0, 0.8677], ["Se", "9b", 0.1576, 0.8424, 0.7124], ["Se", "9b", 0.178, 0.822, 0.2069]], "relaxed_in": "r²SCAN", "starting_structure": "a calculated one, made by putting other elements into a structure from the Materials Project or the Crystallography Open Database and relaxing it with the learned potential PET-OMat"}, "ground_state": {"method": "r²SCAN", "program": "dft", "energy_above_hull_meV_per_atom": 7, "magnetic_order": "antiferromagnetic"}, "notes_on_the_results": {"notes": ["HSE06 gave no electronic permittivity. The response to a field didn't converge with the k-points of our usual mesh, and no finer one was run. So PBEsol stood in for HSE06, with a U of 2.8 eV on Cr. In our tests PBEsol+U's value was 8 to 34% above HSE06's in seven magnets, and 81% in one with a narrow gap, so it doesn't compare well with another crystal's in HSE06.", "The second strongest line, at 349 cm⁻¹, is 91% as strong as the strongest, so a small error could make them change places.", "The Born charges, as means over directions and each element's atoms, are 0.72 for Cu, 3.00 for Al, 1.94 for Cr and −1.57 for Se. A line's dipole needn't follow from the mean Born charges, since their principal values run from 2.25 to 4.41 for Al, from 1.36 to 2.84 for Cr and from −2.64 to −0.60 for Se.", "The remaining notes are on the crystal's structure and ground state.", "Without a U, the gap in r²SCAN of a compound with moments on an open d shell can be several times too narrow."]}, "run_times": {"this_property": ["r²SCAN finite-difference Γ-point phonons with their ground state (28 atoms, 49 k-points, spin-polarised): 15 min on 16 vCPUs (AMD EPYC).", "r²SCAN single point with Berry-phase polarisation, 23 runs (28 atoms, 5×5×5 k-mesh, spin-polarised): 45 s to 3.3 min each on 16 vCPUs (AMD EPYC), summing to 52 min.", "HSE06 single point (28 atoms, 25 k-points, spin-polarised): 2.2 min on 16 vCPUs (AMD EPYC).", "HSE06 DFPT permittivity and Born charges with their ground state (28 atoms, 25 k-points, spin-polarised): 2.4 h on 32 vCPUs (AMD EPYC).", "PBEsol+U single point (28 atoms, 25 k-points, spin-polarised): 18 s on 4 vCPUs (Intel Xeon 6975P-C).", "PBEsol+U single point (28 atoms, 64 k-points, spin-polarised): 12 s on 16 vCPUs (AMD EPYC).", "PBEsol+U single point with band energies, 2 runs (28 atoms, 64 k-points, spin-polarised): 47 s (bands at 28 k-points) and 65 s (bands at 46 k-points) on 16 vCPUs (AMD EPYC).", "PBEsol+U DFPT permittivity and Born charges with their ground state (28 atoms, 49 k-points, further k-points of its own for the field's response, spin-polarised): 5.8 min on 16 vCPUs (AMD EPYC).", "Together these used 96 vCPU-hours."]}}